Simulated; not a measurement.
{"formula": "Ti2Pd3Zn", "space_group": "P4mm", "property": "optical response and colour of a metal", "method": {"name": "r²SCAN", "program": "dft", "known_error": "In our tests on 21 metals, its reflectance near 633 nm missed the measured one by 4 percentage points in the median, but by 19 to 28 in copper, TiN and AuAl₂, and in an earlier test by 38 in VN."}, "notes": ["The spectrum is that of independent particles, without local fields or spin–orbit coupling. The free electrons' damping isn't calculated, but taken as 0.1 eV. The transitions between bands are smeared by 0.1 eV, and their lifetimes, which would smooth peaks and dips, are left out.", "A reflectance is a flat surface's at normal incidence, and the colour is that of its mirror reflection in daylight. They and ε are means over polarisations. The film is free-standing and has that mean ε, and the sunlight is AM1.5G. The sphere is far smaller than the wavelength, and a value for a range is a mean over photon energy. The dip is the lowest clear local minimum from 390 to 750 nm, and its place is only rough.", "The lowest plasmon is taken as the first energy at which ε₁ rises through zero with an ε₂ under 2, or under 5 if that zero is sharp. The strongest peak of energy loss can lie far higher. Over 8 eV ε₁ often grazes zero, so the plasmon can be many eV wide, and another zero could have counted. Its energy hasn't been tested against measurement."], "values": {"unscreened_plasma_energy_of_free_electrons_eV": 3.19, "least_unscreened_plasma_energy_over_polarisations_eV": 2.22, "polarisation_of_plasmon_and_onset": "across c", "lowest_plasmon_eV": 11.42, "interband_onset_eV": null, "reflectance_percent": {"450 nm": 48, "550 nm": 46, "633 nm": 47, "650 nm": 47}, "permittivity_at_633_nm": {"ε1": 7.0, "ε2": 18}, "dip_in_reflectance": {"wavelength_nm": 570, "reflectance_percent": 46}, "interband_ε2": {"0.5 eV": 23, "0.75 eV": 29, "1 eV": 30, "1.25 eV": 22, "1.5 eV": 24, "2 eV": 17, "3 eV": 20, "5 eV": 9.6}, "colour_CIELAB": {"L*": 74, "a*": 1, "b*": -2, "C*": 2}, "sunlight_absorbed_by_an_opaque_piece_percent": 49, "daylight_through_a_10_nm_film_percent": 25, "width_of_hyperbolic_range_eV": 0.0, "absorption_of_a_small_sphere_in_water_um2_per_um3": {"400 to 700 nm": 10, "700 to 1350 nm": 4.7}, "mean_interband_ε2_from_800_to_2500_nm": 26}, "structure": {"cell": {"a": 3.289, "c": 8.36}, "sites": [["Ti", "1a", 0, 0, 0], ["Ti", "1b", 0.5, 0.5, 0.4851], ["Pd", "1a", 0, 0, 0.3344], ["Pd", "1a", 0, 0, 0.6689], ["Pd", "1b", 0.5, 0.5, 0.1406], ["Zn", "1b", 0.5, 0.5, 0.8198]], "relaxed_in": "r²SCAN", "starting_structure": "a guess, made by putting other elements into another crystal's structure, and relaxing or resizing it with learned potentials"}, "ground_state": {"method": "r²SCAN", "program": "dft", "energy_above_hull_meV_per_atom": 0, "magnetic_order": "none"}, "notes_on_the_results": {"notes": ["The free electrons' plasma energy is 3.19 eV (3.6 across c and 2.2 along c). The plasmon is given for light polarised across c, where the crystal conducts best. That polarisation's ε₁ first rises through zero at 0.61 eV, but with an ε₂ of 27 that is too damped to count as a plasmon. The lowest zero that is sharp, or has little loss, is the plasmon at 11.42 eV.", "Up to 8 eV, the mean ε₂ of the transitions between bands has local peaks of 34 at 0.9 eV and 24 at 3.5 eV. For light polarised across c, the ε₂ of the transitions between bands is already over 1 at 0.3 eV, the lowest energy that is looked at, so no onset is given. A clear window, in which it stays under 1 just above the plasmon, is looked for only where the plasmon lies under 5 eV.", "At 633 nm, depending on the polarisation, it reflects 46% across c and 50% along c, a contrast of 4 points.", "The absorption of a small sphere of it in water has no strong, clear peak between 0.5 and 5 eV, but rises to 53 μm² per μm³ by 5 eV. The sphere's plasmon needs ε₁ near −3.5 and a small ε₂.", "From 0.33 eV to 0.60 eV, ε₁ is negative for one polarisation and positive for another, and that is the widest of several such stretches. But to count as hyperbolic it has to be larger in size than ε₂ in both, and no such range is 0.05 eV wide. Within that stretch it comes nearest at 0.51 eV, where ε is −21 + 30i across c and 18 + 28i along c."]}, "run_times": {"this_property": ["r²SCAN single point with independent-particle optics (6 atoms, 726 k-points, 363-point k-mesh for the optics, 100 bands, k·p interpolation between the k-points): 63 s on 4 vCPUs (AMD EPYC)."]}}